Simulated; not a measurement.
{"formula": "C2S7Cl6", "space_group": "P-1", "property": "orbital make-up of the electronic states", "method": {"name": "r²SCAN+rVV10, with Löwdin's projections of the states", "program": "our DFT code", "known_error": "In our tests on 61 crystals, our DFT code and VASP agreed within 0.05 eV on a centre and 1 point on a share nine times in ten, but another choice of orbitals often changes a share by 10 to 60% of itself, and typically moves a centre by 0.1 eV, or by 0.3 for an early metal's d and 0.7 for a metal's p."}, "notes": ["Our DFT code projects the states on free atoms' orbitals, made orthogonal by Löwdin's method, and our own script averages over energy, so counts and shares are approximate.", "A shell's centre is the mean energy of the middle 80% of its filled states, over all its element's atoms, and its marks are the means around their 10% and 90% points. Its count includes its share of the bonds, so a formally empty shell has one too.", "Energies are from the valence-band top, and states are counted down to −17 eV. A shell may have gaps between its marks, so its centre is a mean and needn't be a level. Weight in a distant band can pull a mark far out, and the centre too.", "The shares of the highest filled and the lowest empty state are means over any states that are degenerate with them. Those within 0.3 eV can differ, since a flatter band nearby can outweigh that state.", "The rest of the states lies in shells that aren't named, such as most elements' outer s, or in no orbital, as between the atoms.", "The remaining notes are on the crystal's structure and ground state.", "In a crystal of molecules, the gap in r²SCAN+rVV10 was typically 35 to 45% narrower than by G₀W₀ in our tests."], "values": {"filled_shells": {"C 2p": {"electrons_per_atom": 2.8, "centre_eV": null, "lower_mark_eV": null, "upper_mark_eV": -5.3}, "S 3p": {"electrons_per_atom": 4.1, "centre_eV": -3.07, "lower_mark_eV": null, "upper_mark_eV": -0.4}, "Cl 3p": {"electrons_per_atom": 5.0, "centre_eV": -3.14, "lower_mark_eV": -6.9, "upper_mark_eV": -1.5}}, "shares_within_0.3_eV_of_the_valence_band_top_percent": {"S 3p": 91, "Cl 3p": 5, "C 2p": 1, "the rest": 3}, "shares_within_0.3_eV_of_the_conduction_band_bottom_percent": {"S 3p": 66, "Cl 3p": 5, "C 2p": 1, "the rest": 28}, "shares_of_the_highest_filled_state_percent": {"S 3p": 91, "Cl 3p": 5, "C 2p": 1, "the rest": 3}, "shares_of_the_lowest_empty_state_percent": {"S 3p": 70, "Cl 3p": 3, "C 2p": 1, "the rest": 26}}, "structure": {"cell": {"a": 5.657, "b": 10.937, "c": 12.484, "alpha": 104.69, "beta": 92.77, "gamma": 96.21}, "sites": [["C", "2i", 0.011, 0.034, 0.3197], ["C", "2i", 0.4294, 0.4568, 0.6744], ["S", "2i", 0.0756, 0.0112, 0.8297], ["S", "2i", 0.09, 0.1356, 0.1193], ["S", "2i", 0.1505, 0.7327, 0.8703], ["S", "2i", 0.2128, 0.729, 0.1357], ["S", "2i", 0.2771, 0.5418, 0.114], ["S", "2i", 0.3751, 0.7929, 0.0128], ["S", "2i", 0.3872, 0.4547, 0.8189], ["Cl", "2i", 0.0895, 0.8195, 0.6108], ["Cl", "2i", 0.1362, 0.0942, 0.6358], ["Cl", "2i", 0.1342, 0.4575, 0.6196], ["Cl", "2i", 0.3241, 0.0472, 0.3487], ["Cl", "2i", 0.3878, 0.4048, 0.3355], ["Cl", "2i", 0.45, 0.6805, 0.4008]], "relaxed_in": "r²SCAN+rVV10", "starting_structure": "a measured one from the Crystallography Open Database"}, "ground_state": {"method": "r²SCAN+rVV10", "program": "our DFT code", "energy_above_hull_meV_per_atom": 96, "magnetic_order": "none"}, "notes_on_the_results": {"notes": ["Part of C 2p lies far down, among the s bands, which pull its lower mark down to −16.1 eV, and can pull its centre too, which comes out at −9.14 eV, so neither is given as a value.", "Part of S 3p lies far down, among the s bands, which pull its lower mark down to −9.0 eV, so that isn't given as a value."]}, "run_times": {"this_property": ["Our DFT code, r²SCAN+rVV10 single point with density of states (30 atoms, 45 k-points, 300-point k-mesh for the density of states): 1.9 min on 16 vCPUs (AMD EPYC)."]}}